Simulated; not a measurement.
{"formula": "BiMoO4F", "space_group": "C2/m", "property": "surface energy and band edges", "of": {"face": "(2 0 -1)", "termination": "O, with Bi at 0.24 Å beneath it as cut"}, "method": {"name": "r²SCAN on a slab, with HSE06 for the band edges that are marked so", "program": "dft", "known_error": "In our tests on ten faces, ionisation energies were on average 0.4 eV off in HSE06 and 0.8 in r²SCAN, and up to 1.1 and 1.7 too low (MgO), and seven faces' affinities 0.3 and 0.4 eV off on average, and up to 0.9 and 1.2; the surface energy is untested."}, "notes": ["The cut breaks 3.7 Bi–O (2.50 Å) bonds per nm², besides 7.3 Bi–O (2.97 Å) contacts, for the two new faces together.", "The slab is bare and stoichiometric. A learned potential (PET-OMat) chose its cut and starting positions, from which r²SCAN relaxed it, with its middle held. A reconstruction may have been missed.", "The remaining notes are on the crystal's structure and ground state.", "With spin–orbit coupling a gap in r²SCAN is usually too narrow, so it needn't be nearer the real one than the gap without."], "structure": {"cell": {"a": 9.781, "b": 7.446, "c": 7.134, "beta": 107.71}, "sites": [["Bi", "4i", 0.2009, 0, 0.1305], ["Mo", "4i", 0.3493, 0, 0.7112], ["O", "4i", 0.2487, 0, 0.4589], ["O", "4i", 0.4684, 0, 0.2613], ["O", "8j", 0.1935, 0.3111, 0.1646], ["F", "4i", 0.011, 0, 0.8264]], "relaxed_in": "r²SCAN", "starting_structure": "a calculated one from the Alexandria database", "slab": {"atoms": 70, "thickness_A": 22.7, "surface_cell": {"a": 7.45, "b": 8.21, "gamma": 117.0}}}, "values": {"surface_energy_J_per_m2": 0.21, "ionisation_energy_eV": 7.14, "electron_affinity_eV": 3.38, "ionisation_energy_hse06_eV": 7.69, "electron_affinity_hse06_eV": 3.08, "gap_at_face_eV": 3.77, "tensile_surface_stress_averaged_over_directions_N_per_m": 0.2, "outer_atoms_move_out_from_slab_middle_A": {"O": -0.1}}, "ground_state": {"method": "r²SCAN", "program": "dft", "energy_above_hull_meV_per_atom": 14, "magnetic_order": "none"}, "notes_on_the_results": {"notes": ["The values leave out spin–orbit coupling, which takes the crystal's gap from 3.77 to 3.53 eV, and can move both band edges.", "The remaining notes are on the crystal's structure and ground state.", "The crystal lies 14 meV per atom above another structure of this formula, one built by analogy with a form of YMoO₄F, in space group P2_1/c.", "Without spin–orbit coupling, a wide gap in r²SCAN of an oxide of Bi is typically within about 10% of the measured edge of absorption."]}, "run_times": {"this_property": ["The learned potential PET-OMat, first guess at the structure, which DFT may not use (14 atoms): 8 s on 4 vCPUs (AMD EPYC).", "The learned potential PET-OMat, screening and relaxations of candidate slabs, 3 runs (at most 128 atoms): from 93 s (1 face) to 7.1 min (12 faces) on 16 vCPUs (AMD EPYC), summing to 11 min.", "r²SCAN relaxation in a fixed cell, 8 runs (cell with vacuum): from 14 s (28 atoms, 9 k-points, 7 steps) to 45 s (70 atoms, 9 k-points, 7 steps) on 16 vCPUs (AMD EPYC), summing to 3.5 min.", "r²SCAN single point, 7 runs (cell with vacuum): from 12 s (42 atoms, 4 k-points) to 35 s (70 atoms, 12 k-points) on 16 vCPUs (AMD EPYC), summing to 2.5 min.", "r²SCAN single point, 8 runs: from 11 s (14 atoms, 54 k-points) to 37 s (28 atoms, 16 k-points, cell with vacuum) on 4 vCPUs (AMD EPYC), summing to 2.6 min.", "r²SCAN single point with band energies, 4 runs (cell with vacuum): from 25 s (42 atoms, 16 k-points, bands at 13 k-points) to 61 s (70 atoms, 12 k-points, bands at 20 k-points) on 16 vCPUs (AMD EPYC), summing to 2.5 min.", "r²SCAN single point with band energies, 2 runs (14 atoms, bands at 1 k-point): 7 s (3×3×3 k-mesh) and 9 s (30 k-points) on 4 vCPUs (AMD EPYC).", "HSE06 single point with band energies (14 atoms, 3×3×3 k-mesh, bands at 3 k-points): 14 s on 16 vCPUs (AMD EPYC).", "HSE06 single point, 4 runs (4 k-points, cell with vacuum): from 21 s (28 atoms) to 47 s (42 atoms) on 16 vCPUs (AMD EPYC), summing to 2.4 min.", "Together these used 6.2 vCPU-hours.", "These runs were for 4 cuts of its faces together."]}}